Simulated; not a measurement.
{"formula": "SrY2S4", "space_group": "Pnma", "property": "point defect", "of": {"defect": "Li on Sr's site"}, "method": {"name": "HSE06 supercell at one k-point, with the atoms held where r²SCAN left them after a search in PBEsol, and corrected for its size", "program": "VASP 6.6.1, with our DFT code for the band gap and the permittivities, and pydefect 0.10.1 for the correction", "known_error": "Only two deep acceptors' levels were checked, which were 0.06 and 0.13 eV deeper than measured."}, "notes": ["Charges from +1 to −1 were calculated, in a supercell of 84 atoms whose images lie 12.0 Å apart. There, at one mean-value k-point, away from Γ, VASP relaxed eight defect structures with PBEsol, and then, with r²SCAN, the best at each charge that the defect held. A relaxation stops, often at its first step in the second functional, once it is predicted to gain under 4 meV more in the first or 8 meV in the second, and that gain is counted. One that runs out of steps may have up to 50 meV left. The size correction (after Kumagai and Oba) uses a static permittivity of 14.5 to 17.0 by axis.", "The remaining notes are on the crystal's structure and ground state.", "The gap in r²SCAN is typically 20 to 30% too narrow, by our tests."], "caution": "Some of these results are doubtful; see the notes after them.", "structure": {"cell": {"a": 12.039, "b": 3.992, "c": 14.347}, "sites": [["Sr", "4c", 0.2419, 0.25, 0.162], ["Y", "4c", 0.0666, 0.25, 0.3894], ["Y", "4c", 0.0817, 0.25, 0.8994], ["S", "4c", 0.0866, 0.25, 0.578], ["S", "4c", 0.2933, 0.25, 0.8257], ["S", "4c", 0.3707, 0.25, 0.5275], ["S", "4c", 0.4763, 0.25, 0.2842]], "relaxed_in": "r²SCAN", "starting_structure": "a calculated one from the Materials Project"}, "values": {"host_band_gap_eV": 2.76, "stable_charges": [1, -1], "transition_levels": [{"charges": "+1/-1", "above_valence_band_eV": 0.34, "below_conduction_band_eV": 2.43}]}, "ground_state": {"method": "r²SCAN", "program": "our DFT code", "energy_above_hull_meV_per_atom": 0, "magnetic_order": "none"}, "notes_on_the_results": {"notes": ["VASP then ran HSE06 on three of the defect's structures and on the perfect cell, with the atoms held. Those are the states that were stable in r²SCAN or might become so, and the hybrid hasn't tested any other charge. The valence-band top is the perfect cell's highest level, moved by r²SCAN's step from its k-point to the true top, and the gap of 2.8 eV is HSE06's by our DFT code.", "As the Fermi level rises through the gap, the defect's charge goes from +1 to −1. (+1/−1) lies 0.34 eV above the valence-band top and 2.43 eV below the conduction-band bottom. It takes more than one electron at once (negative U), and there the charge 0 lies 0.28 eV higher by a hydrogen-like estimate.", "Counting from the valence-band top, the study from r²SCAN's energies, in the same gap, has (+1/−1) at 0.29 eV.", "At a charge of −1, it has 3 S at 2.48 to 2.55 Å, where Sr had 8 S at 3.09 to 3.32 Å (of which 5 S are now 3.47 to 4.59 Å away), and lies 1.1 Å off the site. At a charge of +1, it has 5 S at 2.69 to 3.06 Å, where Sr had 8 S at 3.09 to 3.32 Å (of which 3 S are now 3.32 to 3.62 Å away), and lies 0.5 Å off the site, and one S atom has moved 1.3 Å off its site.", "Places off the site weren't searched at a charge of −1, and so small an ion may lie lower at one. This Li has no valence electron left to give once the defect's charge is −1, so at +1 the further holes are on the host's atoms, some of which may have formed a new bond. Only the nearest neighbours are listed, so longer bonds may be left out.", "HSE06 often makes so wide a gap too narrow, by a few tenths of an eV or, in the widest, by over 2 eV, so levels may lie further from one edge or both than is given, and one just inside the true gap may be missed."]}, "run_times": {"this_property": ["Our DFT code, r²SCAN single point (28 atoms, 12 k-points): 19 s on 4 vCPUs (AMD EPYC).", "Our DFT code, HSE06 single point (28 atoms, 12 k-points): 1.8 min on 32 vCPUs (AMD EPYC).", "Our DFT code, r²SCAN single point with band energies (28 atoms, 32 k-points, bands at 4 k-points): 11 s on 16 vCPUs (AMD EPYC).", "Our DFT code, r²SCAN DFPT Γ-point phonons, permittivity and Born charges with their ground state (28 atoms, 24 k-points, further k-points of its own for the field's response): 2.8 min on 16 vCPUs (AMD EPYC).", "pydefect, finite-size charge corrections, 18 runs: 2 to 5 s each on 4 vCPUs, summing to 52 s.", "Its runs, timed or not, include those on the perfect crystal, and the semilocal search for the defect's structures."]}}